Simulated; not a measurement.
{"formula": "Cu2ZrTeSeS", "space_group": "C2/m", "property": "infrared spectrum", "method": {"name": "r²SCAN, from the harmonic vibrations at Γ and the Born charges", "program": "dft", "known_error": "In our tests of r²SCAN on 200 measured infrared and Raman lines of 41 crystals, half of the frequencies were within 1.6% and nine in ten within 7%, soft ones worst, but no intensity was compared with a measurement."}, "notes": ["By symmetry, the optical modes are 12Ag + 6Bg, seen in Raman spectra alone; and 5Au + 10Bu, seen in infrared spectra alone.", "Only a few kinds of bond are examined in naming a mode's motion, so it may also stretch others.", "The lines are at their harmonic, transverse frequencies. Stability away from Γ wasn't calculated. Intensities are areas, averaged over directions and for a mole of the formula as it's written. A relative one has the largest as 100, and is null where symmetry forbids the line. Brackets give the direction of the field that is absorbed. Only the main shares of the kinetic energy are given.", "The values leave out spin–orbit coupling.", "The remaining notes are on the crystal's structure and ground state.", "r²SCAN puts Cu's and Ag's filled d levels too high, so such a compound's gap is typically 0.6 to 1.1 eV too narrow, and can close."], "structure": {"cell": {"a": 19.474, "b": 3.951, "c": 7.251, "beta": 99.82}, "sites": [["Cu", "4i", 0.0435, 0, 0.1631], ["Cu", "4i", 0.289, 0, 0.5767], ["Zr", "4i", 0.3622, 0, 0.9545], ["Te", "4i", 0.2511, 0, 0.2196], ["Se", "4i", 0.4162, 0, 0.6553], ["S", "4i", 0.0787, 0, 0.869]], "relaxed_in": "r²SCAN", "starting_structure": "a calculated one from the Open Quantum Materials Database"}, "values": {"infrared_active_lines": 15, "strongest_line_cm-1": 283, "its_intensity_km_per_mol": 697, "total_intensity_km_per_mol": 1255, "highest_polar_longitudinal_frequency_cm-1": 327, "lines": [{"frequency_cm-1": 47, "symmetry": "Bg", "relative_intensity": null, "raman_active": true, "kinetic_energy": "Cu 33%, Se 31%, Zr 23%"}, {"frequency_cm-1": 61, "symmetry": "Au (∥ b)", "relative_intensity": 1, "raman_active": false, "kinetic_energy": "Cu 52%, Te 24%, Se 18%"}, {"frequency_cm-1": 68, "symmetry": "Bu (⊥ b)", "relative_intensity": 0, "raman_active": false, "kinetic_energy": "Cu 54%, Te 21%"}, {"frequency_cm-1": 70, "symmetry": "Ag", "relative_intensity": null, "raman_active": true, "kinetic_energy": "Zr 33%, Se 31%, Cu 25%"}, {"frequency_cm-1": 80, "symmetry": "Ag", "relative_intensity": null, "raman_active": true, "kinetic_energy": "Cu 56%, Se 33%"}, {"frequency_cm-1": 86, "symmetry": "Bg", "relative_intensity": null, "raman_active": true, "kinetic_energy": "Te 56%, Cu 34%"}, {"frequency_cm-1": 100, "symmetry": "Ag", "relative_intensity": null, "raman_active": true, "kinetic_energy": "Te 74%"}, {"frequency_cm-1": 105, "symmetry": "Au (∥ b)", "relative_intensity": 2, "raman_active": false, "kinetic_energy": "Zr 39%, Cu 35%"}, {"frequency_cm-1": 111, "symmetry": "Bg", "relative_intensity": null, "raman_active": true, "kinetic_energy": "Zr 55%"}, {"frequency_cm-1": 112, "symmetry": "Bu (⊥ b)", "relative_intensity": 0, "raman_active": false, "kinetic_energy": "Cu 70%"}, {"frequency_cm-1": 121, "symmetry": "Bu (⊥ b)", "relative_intensity": 0, "raman_active": false, "kinetic_energy": "Te 45%, Cu 40%"}, {"frequency_cm-1": 123, "symmetry": "Ag", "relative_intensity": null, "raman_active": true, "kinetic_energy": "Cu 90%"}, {"frequency_cm-1": 127, "symmetry": "Au (∥ b)", "relative_intensity": 19, "raman_active": false, "kinetic_energy": "Te 46%, Cu 38%"}, {"frequency_cm-1": 137, "symmetry": "Ag", "relative_intensity": null, "raman_active": true, "kinetic_energy": "Cu 45%, Te 40%"}, {"frequency_cm-1": 143, "symmetry": "Bu (⊥ b)", "relative_intensity": 2, "raman_active": false, "kinetic_energy": "Cu 45%, Zr 31%, Se 16%"}, {"frequency_cm-1": 150, "symmetry": "Bg", "relative_intensity": null, "raman_active": true, "kinetic_energy": "Cu 70%, Te 29%"}, {"frequency_cm-1": 150, "symmetry": "Ag", "relative_intensity": null, "raman_active": true, "kinetic_energy": "Cu 63%, Zr 18%"}, {"frequency_cm-1": 158, "symmetry": "Ag", "relative_intensity": null, "raman_active": true, "kinetic_energy": "Te 46%, Zr 27%"}, {"frequency_cm-1": 168, "symmetry": "Bu (⊥ b)", "relative_intensity": 2, "raman_active": false, "kinetic_energy": "Cu 34%, Te 30%, Zr 17%"}, {"frequency_cm-1": 188, "symmetry": "Bu (⊥ b)", "relative_intensity": 7, "raman_active": false, "kinetic_energy": "Se 53%, Cu 24%, Zr 17%", "motion": "stretches Cu–Se"}, {"frequency_cm-1": 188, "symmetry": "Bg", "relative_intensity": null, "raman_active": true, "kinetic_energy": "Se 52%, Cu 48%", "motion": "stretches Cu–Se"}, {"frequency_cm-1": 189, "symmetry": "Ag", "relative_intensity": null, "raman_active": true, "kinetic_energy": "Se 43%, Cu 25%, Zr 17%", "motion": "stretches Cu–Se"}, {"frequency_cm-1": 190, "symmetry": "Au (∥ b)", "relative_intensity": 2, "raman_active": false, "kinetic_energy": "Se 52%, Cu 47%", "motion": "stretches Cu–Se"}, {"frequency_cm-1": 195, "symmetry": "Bu (⊥ b)", "relative_intensity": 4, "raman_active": false, "kinetic_energy": "Cu 52%, Te 24%, Zr 16%"}, {"frequency_cm-1": 199, "symmetry": "Ag", "relative_intensity": null, "raman_active": true, "kinetic_energy": "Cu 49%, Te 21%, Zr 19%"}, {"frequency_cm-1": 234, "symmetry": "Bu (⊥ b)", "relative_intensity": 2, "raman_active": false, "kinetic_energy": "S 78%, Cu 19%", "motion": "stretches Cu–S"}, {"frequency_cm-1": 248, "symmetry": "Ag", "relative_intensity": null, "raman_active": true, "kinetic_energy": "S 43%, Se 33%, Zr 19%"}, {"frequency_cm-1": 257, "symmetry": "Bu (⊥ b)", "relative_intensity": 16, "raman_active": false, "kinetic_energy": "Se 44%, Zr 43%"}, {"frequency_cm-1": 266, "symmetry": "Ag", "relative_intensity": null, "raman_active": true, "kinetic_energy": "S 43%, Zr 23%, Se 18%", "motion": "stretches Cu–S"}, {"frequency_cm-1": 282, "symmetry": "Bg", "relative_intensity": null, "raman_active": true, "kinetic_energy": "S 80%, Zr 20%"}, {"frequency_cm-1": 283, "symmetry": "Au (∥ b)", "relative_intensity": 100, "raman_active": false, "kinetic_energy": "S 78%, Zr 22%"}, {"frequency_cm-1": 315, "symmetry": "Ag", "relative_intensity": null, "raman_active": true, "kinetic_energy": "S 79%, Zr 18%"}, {"frequency_cm-1": 318, "symmetry": "Bu (⊥ b)", "relative_intensity": 22, "raman_active": false, "kinetic_energy": "S 73%, Zr 23%"}]}, "ground_state": {"method": "r²SCAN", "program": "dft", "energy_above_hull_meV_per_atom": 33, "magnetic_order": "none"}, "notes_on_the_results": {"notes": ["The Born charges, as means over directions and each element's atoms, are 0.54 for Cu, 3.94 for Zr, −1.97 for Te, −1.04 for Se and −2.01 for S. A line's dipole needn't follow from the mean Born charges, since their principal values run from 0.19 to 0.97 for Cu, from 2.68 to 6.08 for Zr, from −2.80 to −1.33 for Te, from −1.44 to −0.83 for Se and from −3.58 to −0.64 for S."]}, "run_times": {"this_property": ["r²SCAN DFPT Γ-point phonons, permittivity and Born charges with their ground state (12 atoms, 150 k-points, further k-points of its own for the field's response): 4.1 min on 16 vCPUs (Intel Xeon)."]}}